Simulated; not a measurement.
{"property": "adsorption energy", "adsorbate": "NH2", "adsorbate_name": "amino radical", "adsorbate_formula": "H2N", "surface": "bare Pd(111)", "series": ["Adsorption of the radicals CH3, NH2, OH and F on bare Pd(111), changing the element", "Adsorption of NH2 on the close-packed faces of bare metals, changing the metal"], "definition": "The energy of the slab with one adsorbate, less those of the relaxed clean slab and the free adsorbate, so that a negative one means binding. It has no zero-point, thermal or spin–orbit term.", "method": "Plane-wave PAW DFT, with a dipole correction and Gaussian smearing of 0.2 eV, extrapolated to none. r²SCAN+rVV10 relaxed the slabs at a cutoff of 570 eV with a shifted 2×2 mesh, and their energies are single points with a shifted 3×3 mesh. rev-vdW-DF2, vdW-DF2 and RPBE each relaxed the lowest structure and its references again, with no search of its own (so a looser form may be lower in it) and with the slab scaled to its own lattice, at 510 eV (570 for vdW-DF2). The free adsorbate is in a box, at Γ with 0.01 eV of smearing. The DFT code's cutoffs are the middle of a smooth edge, and its single points have its search for lower electronic states. The slab's runs have no spin, though r²SCAN+rVV10 would lower the clean one's free energy at this smearing by 0.43 eV by making it magnetic, which is probably an artefact.", "slab": "The slab was cut from the bulk crystal, with 4 atomic layers. The lowest 2 are held at the bulk's places. Its cell has 64 Pd, and one adsorbate on one side, which is 0.95 per nm².", "search": "The learned potential PET-MAD with D3 and another learned potential proposed poses from 208 starts and 24 further moves. DFT took a few steps in 10 trials, and went on to relax 4. The search was for the whole molecule, and didn't look for its reactions, whose products may lie much lower. Starts were put in contact, so a barrier may lie between the gas and a structure here.", "known_errors": "Against 21 measured energies of atoms, CH₃, CO and NO on late transition metals, most at a higher coverage than ours, r²SCAN+rVV10 failed our check. It missed them by 0.55 eV on average (23% of their mean), always binding too strongly, and changes between like cases by 0.14 eV (38%). The other methods' errors in the energies were 20% in rev-vdW-DF2, 8% in vdW-DF2 and 8% in RPBE. For CO and NO alone r²SCAN+rVV10's error was 51%, and it put CO on another site on 4 of 5 metals where it is measured on top. Against the RPA on its own structures, on Cu, Ru, Mo and TiN, r²SCAN+rVV10 bound molecules more strongly by 0.42 eV on average (44%, in 38 cases), and atoms and radicals by 0.45 eV (12%, in 17). rev-vdW-DF2 did so by 21% and 13%. In 70 random cases, two searches that were at least as thorough as this one differed by over 0.05 eV in five (by up to 1.2 eV, or about 50%), and in a sixth only one of them found a minimum with the molecule whole. So a lower structure is missed in a few per cent or more. In 25 cases, 1.3 to 2 times the area moved the energy by 0.02 eV on average (1%), and 0.19 at most. On ten metallic faces two more held layers moved CO's and O's energies by 0.06 eV on average (2%), and by 0.13 at most.", "adsorption_energy_eV": {"r²SCAN+rVV10": -2.63, "rev-vdW-DF2": -2.66, "vdW-DF2": -2.13, "RPBE": -2.01}, "agreement": "The 4 functionals agree on the sign. They span 0.65 eV, or 25% of r²SCAN+rVV10's value.", "in_r²SCAN+rVV10": {"geometry": {"about": "A bond here is a distance within 0.4 Å of the sum of two covalent radii, or 0.3 Å with H.", "binding": "Its N is bonded to 2 Pd of the surface.", "bonds_to_the_surface": {"adsorbate N (which had bonds to 2 H) to surface Pd": {"ang": [2.04, 2.04], "bond_index_ICOBI": [0.45, 0.45]}}, "height_of_its_lowest_N_over_the_outermost_Pd_ang": 1.56, "its_most_changed_bonds_free_and_adsorbed_ang": {"N–H": [[1.026, 1.016], [1.026, 1.016]]}, "angles_free_and_adsorbed_deg": {"at its bonded N": [[102.8], [109.0]]}, "largest_move_in_the_slab_but_for_H_ang": {"Pd": 0.09}, "shortest_distance_to_its_periodic_images_ang": 9.61}, "parts_of_the_energy_eV": {"straining_the_slab": 0.1, "straining_the_adsorbate": 0.03, "joining_the_two_in_those_shapes": -2.76}, "rVV10's_term_within_the_whole_eV": -0.18, "bader_charges_e": {"net_on_the_adsorbate's_atoms": -0.21, "at_its_closest_bonds_before_and_after": {"adsorbate N (which had bonds to 2 H)": [-0.67, -1.0], "surface Pd": [-0.03, 0.16]}}, "dipole_of_the_free_adsorbate_debye": 1.77, "work_function_clean_and_covered_eV": [5.33, 4.86], "d_band_centre_of_the_clean_site_from_the_fermi_level_eV": {"Pd": -1.82}, "moments_muB": {"free_adsorbate": 1.0, "clean_slab": 0.0, "slab_with_the_adsorbate": 0.0, "of_which_on_the_adsorbate_by_hirshfeld": 0.0}, "vibrations": {"about": "Harmonic and unscaled. The slab is fixed. Modes against the surface are rough, and those under 100 cm⁻¹ aren't listed.", "free_per_cm": [3455, 3361, 1531], "adsorbed_per_cm": [3527, 3427, 1505, 715, 647, 604, 452, 341, 163], "change_of_zero_point_energy_on_adsorption_eV": 0.19}, "other_relaxed_structures": [{"binding": "Its N is bonded to 1 Pd of the surface.", "closest_bonds": ["adsorbate N (which had bonds to 2 H) to surface Pd, 1.96 Å"], "energy_from_the_same_zero_eV": -1.91}], "structure": {"about": "In Å, from the slab's nearest atom, with z along the outward normal.", "cell_ang": [[11.004, 0.0, 0.0], [-5.502, 9.529, 0.0], [0.0, 0.0, 24.0]], "adsorbate": ["N -0.81 -1.15 1.48", "H -1.54 -0.73 2.05", "H -0.11 -1.55 2.10"], "nearest_atoms_of_the_slab": ["Pd 0.00 0.00 0.00", "Pd -1.40 -2.42 0.00", "Pd -2.85 0.03 -0.13", "Pd 1.39 -2.42 -0.12", "Pd -4.18 -2.39 -0.08", "Pd -1.42 2.39 -0.08", "Pd -0.02 -4.80 -0.07", "Pd 2.75 0.00 -0.07", "Pd -0.06 -1.58 -2.33", "Pd -1.43 0.80 -2.33"]}}, "as_the_other_functionals_relaxed_it": {"rev-vdW-DF2": {"lattice_longer_by_percent": 0.6, "bond_from_its_N_to_Pd_ang": 2.05}, "vdW-DF2": {"lattice_longer_by_percent": 5.1, "bond_from_its_N_to_Pd_ang": 2.12}, "RPBE": {"lattice_longer_by_percent": 2.3, "bond_from_its_N_to_Pd_ang": 2.08}}, "orbital_levels_from_the_vacuum_eV": {"about": "An empty level within 1.2 eV of the vacuum is left out.", "r²SCAN+rVV10": {"free_adsorbate": {"highest_filled": -7.51, "lowest_empty": -3.56}}}, "runs_below": "They are those on the slab with its adsorbate, and any that ran out of memory. The references' had like inputs, and are left out with their warnings. The first steps were stopped after six on purpose, which the DFT code can call a failure.", "run_times": ["relaxations with a learned potential, and not DFT (67 atoms): 12 s on one shared H100.", "search for poses with the learned potential PET-MAD-S 1.6.0 and D3 (67 atoms): 284 s on 16 vCPUs (AMD EPYC).", "r²SCAN+rVV10 first steps from several poses in the DFT code, 3 runs (67 atoms): 217 to 609 s each on 8 vCPUs (AMD EPYC).", "r²SCAN+rVV10 relaxation, 3 runs (67 atoms): 106 to 193 s each on 8 vCPUs (AMD EPYC, Intel Xeon).", "r²SCAN+rVV10 forces at displaced structures, for vibrations, in the DFT code (67 atoms): 769 s on 8 vCPUs (AMD EPYC).", "r²SCAN+rVV10 single point, 2 runs (67 atoms): 238 to 434 s each on 8 vCPUs (AMD EPYC).", "rev-vdW-DF2 relaxation (67 atoms): 66 s on 8 vCPUs (AMD EPYC).", "rev-vdW-DF2 single point (67 atoms): 152 s on 8 vCPUs (Intel Xeon).", "vdW-DF2 relaxation (67 atoms): 106 s on 8 vCPUs (AMD EPYC).", "vdW-DF2 single point (67 atoms): 95 s on 8 vCPUs (AMD EPYC).", "RPBE relaxation (67 atoms): 62 s on 8 vCPUs (AMD EPYC).", "RPBE single point (67 atoms): 98 s on 8 vCPUs (AMD EPYC)."]}